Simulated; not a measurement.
{"formula": "C16H14N2OS", "space_group": "P2_1", "property": "spin–orbit splittings at the band edges", "method": {"name": "r²SCAN with spin–orbit coupling", "program": "dft", "known_error": "In our tests on 11 semiconductors with no atom heavier than tellurium, r²SCAN's split-off energies were typically 5% under the measured ones (in Carrier and Wei, arXiv:cond-mat/0403409), while its gaps are usually too narrow, and its spin splittings have had only one test against measurement (Sakano et al., arXiv:1205.3005)."}, "notes": ["The bands, and so the gap, were made self-consistent with spin–orbit coupling, with no atom moved."], "caution": "The crystal's structure or ground state is in some doubt; see the notes after the results.", "values": {"r²SCAN_gap_without_the_coupling_eV": 1.97, "r²SCAN_gap_with_the_coupling_eV": 1.97, "valence_top_at": "Γ", "conduction_bottom_at": "Γ", "valence_spin_splitting_meV": 0, "valence_spin_splitting_coefficient_α_eV_Å": "under 0.05", "conduction_spin_splitting_meV": 0, "conduction_spin_splitting_coefficient_α_eV_Å": "under 0.05"}, "structure": {"cell": {"a": 7.312, "b": 7.414, "c": 12.336, "beta": 95.22}, "sites": [["C", "2a", -0.007, 0, 0.2573], ["C", "2a", 0.0222, 0.0273, 0.7743], ["C", "2a", 0.0126, 0.8693, 0.4358], ["C", "2a", 0.0912, 0.9042, 0.3389], ["C", "2a", 0.1613, 0.4324, 0.5497], ["C", "2a", 0.165, 0.4854, 0.9667], ["C", "2a", 0.1864, 0.5626, 0.7316], ["C", "2a", 0.222, 0.0715, 0.7931], ["C", "2a", 0.2622, 0.5307, 0.6316], ["C", "2a", 0.2573, 0.6366, 0.9264], ["C", "2a", 0.2839, 0.6648, 0.8188], ["C", "2a", 0.3502, 0.964, 0.726], ["C", "2a", 0.3375, 0.7522, 0.0093], ["C", "2a", 0.4275, 0.798, 0.7903], ["C", "2a", 0.4316, 0.1893, 0.2666], ["C", "2a", 0.5072, 0.0824, 0.6941], ["H", "2a", 0.0571, 0.0339, 0.1843], ["H", "2a", 0.0668, 0.6056, 0.1749], ["H", "2a", 0.0872, 0.7936, 0.5007], ["H", "2a", 0.2198, 0.4064, 0.4736], ["H", "2a", 0.2311, 0.2161, 0.7753], ["H", "2a", 0.2291, 0.8584, 0.3286], ["H", "2a", 0.2609, 0.0647, 0.8811], ["H", "2a", 0.2699, 0.9178, 0.652], ["H", "2a", 0.3122, 0.2717, 0.2804], ["H", "2a", 0.3855, 0.0744, 0.216], ["H", "2a", 0.4528, 0.2034, 0.6523], ["H", "2a", 0.4051, 0.6249, 0.234], ["H", "2a", 0.4077, 0.5128, 0.3606], ["H", "2a", 0.5009, 0.8479, 0.8658], ["O", "2a", 0.0437, 0.4192, 0.2919], ["N", "2a", 0.1014, 0.3601, 1.0051], ["N", "2a", 0.3995, 0.846, 0.0782], ["S", "2a", 0.478, 0.6054, 0.6018]], "relaxed_in": "r²SCAN+rVV10", "starting_structure": "a measured one from the Crystallography Open Database"}, "ground_state": {"method": "r²SCAN+rVV10", "program": "dft", "energy_above_hull_meV_per_atom": 255, "magnetic_order": "none"}, "notes_on_the_results": {"notes": ["Without the coupling, neither edge is a threefold level that lies clear of the other bands, so no split-off energy is given.", "Spins at the valence edge: the band's two branches lie within 1 meV of each other. Near Γ they have no splitting that is linear in k, or one with a coefficient under 0.05 eV Å.", "Spins at the conduction edge: the band's two branches lie within 1 meV of each other. Near Γ they have no splitting that is linear in k, or one with a coefficient under 0.05 eV Å.", "The remaining notes are on the crystal's structure and ground state.", "Its volume ends 8% smaller than in the measured structure from which it began. The calculation leaves out thermal and zero-point expansion.", "In our tests on crystals of molecules, so narrow a gap in r²SCAN+rVV10 was typically 25 to 40% narrower than HSE06's, which may itself be too narrow."]}, "run_times": {"this_property": ["r²SCAN single point, 2 runs (68 atoms): 8 s (18 k-points) and 16 s (60 k-points) on 16 vCPUs (AMD EPYC).", "r²SCAN single point with band energies, 2 runs (68 atoms, 18 k-points): 18 s (bands at 6 k-points) and 26 s (bands at 66 k-points) on 16 vCPUs.", "r²SCAN+SOC single point with band energies (68 atoms, 18 k-points, with a search for the band edges over many further k-points): 2.1 min on 16 vCPUs (AMD EPYC).", "Together these used 53 vCPU-minutes."]}}